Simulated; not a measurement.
{"formula": "Ca2Ge3O8", "space_group": "C2/m", "property": "point defect", "of": {"defect": "Ge on Ca's site"}, "method": {"name": "HSE06 supercell at one k-point, with the atoms held where r²SCAN left them after a search in PBEsol, and corrected for its size", "program": "VASP 6.6.1, with our DFT code for the band gap and the permittivities, and pydefect 0.10.1 for the correction"}, "notes": ["Charges from +2 to 0 were calculated, in a supercell of 78 atoms whose images lie 9.8 Å apart. There, at one mean-value k-point, away from Γ, VASP relaxed twelve defect structures with PBEsol, and then, with r²SCAN, the best at each charge that the defect held. A relaxation stops, often at its first step in the second functional, once it is predicted to gain under 4 meV more in the first or 8 meV in the second, and that gain is counted. One that runs out of steps may have up to 50 meV left. The size correction (after Kumagai and Oba) uses a static permittivity of 8.2 to 12.4 by axis.", "Only the nearest neighbours are listed, so longer bonds may be left out.", "The remaining notes are on the crystal's structure and ground state.", "The gap in r²SCAN is typically 20 to 30% too narrow, by our tests."], "caution": "Some of these results are doubtful; see the notes after them.", "structure": {"cell": {"a": 11.143, "b": 5.88, "c": 4.92, "beta": 110.17}, "sites": [["Ca", "4i", 0.2771, 0, 0.8354], ["Ge", "2a", 0, 0, 0], ["Ge", "4h", 0, 0.2642, 0.5], ["O", "4i", 0.0972, 0, 0.4031], ["O", "4i", 0.3948, 0, 0.5387], ["O", "8j", 0.0983, 0.2205, 0.8899]], "relaxed_in": "r²SCAN", "starting_structure": "a calculated one from the Open Quantum Materials Database"}, "values": {"host_band_gap_eV": 5.06, "stable_charges": [2, 1, 0], "further_charges_may_be_stable": true, "transition_levels": [{"charges": "+2/+1", "above_valence_band_eV": 2.43, "below_conduction_band_eV": 2.63}, {"charges": "+1/0", "above_valence_band_eV": 2.45, "below_conduction_band_eV": 2.61}]}, "ground_state": {"method": "r²SCAN", "program": "our DFT code", "energy_above_hull_meV_per_atom": 18, "magnetic_order": "none"}, "notes_on_the_results": {"notes": ["VASP then ran HSE06 on three of the defect's structures and on the perfect cell, with the atoms held. Those are the states that were stable in r²SCAN or might become so, and the hybrid hasn't tested any other charge. The valence-band top is the perfect cell's highest level, moved by r²SCAN's step from its k-point to the true top, and the gap of 5.1 eV is HSE06's by our DFT code.", "As the Fermi level rises through the gap, the defect's charge goes from +2 to +1, then 0. (+2/+1) lies 2.43 eV above the valence-band top and 2.63 eV below the conduction-band bottom. (+1/0) lies 2.45 eV above the valence-band top and 2.61 eV below the conduction-band bottom. No negative state was found to be stable in the gap.", "Counting from the valence-band top, the study from r²SCAN's energies, in the same gap, has (+2/+1) at 2.36 eV; (+1/0) at 2.54 eV.", "At a charge of +2, it has 4 O at 1.81 to 1.90 Å, where Ca had 6 O at 2.27 to 2.47 Å (of which 2 O are now 2.72 to 2.92 Å away), and lies 0.4 Å off the site, and one O atom has moved 0.8 Å towards the defect's site. At a charge of +1, with one unpaired electron and 46% of the atoms' spin on one Ge, it has 3 O at 1.86 Å, where Ca had 6 O at 2.27 to 2.47 Å (of which 3 O are now 2.73 to 2.89 Å away), and lies 0.5 Å off the site. At a charge of 0, it has 3 O at 2.01 to 2.05 Å, where Ca had 6 O at 2.27 to 2.47 Å (of which 3 O are now 2.66 to 2.86 Å away), and lies 0.3 Å off the site.", "No run was made at a negative charge, since the search stops where PBEsol shows no level of the defect's own for more electrons, so such a state isn't ruled out.", "The charge +1 is stable by only 0.01 eV, which is within this method's error, so it may not be stable at all. HSE06 often makes so wide a gap too narrow, by a few tenths of an eV or, in the widest, by over 2 eV, so levels may lie further from one edge or both than is given, and one just inside the true gap may be missed."], "on_the_method": {"known_error": "This sort of defect wasn't checked systematically, but donors' levels deeper than 0.1 eV were 0.3 eV from measured ones on average, and anion vacancies' 0.5 eV."}}, "run_times": {"this_property": ["Our DFT code, r²SCAN single point (13 atoms, 60 k-points): 5 s on 4 vCPUs (Intel Xeon).", "Our DFT code, HSE06 single point with band energies (13 atoms, 32 k-points, bands at 4 k-points): 42 s on 16 vCPUs (AMD EPYC).", "Our DFT code, r²SCAN single point with band energies (13 atoms, 135 k-points, bands at 4 k-points): 11 s on 4 vCPUs (AMD EPYC).", "Our DFT code, r²SCAN DFPT Γ-point phonons, permittivity and Born charges with their ground state (13 atoms, 60 k-points, further k-points of its own for the field's response): 46 s on 4 vCPUs (Intel Xeon 6975P-C).", "pydefect, finite-size charge corrections, 11 runs: 2 to 3 s each on 4 vCPUs (AMD EPYC), summing to 27 s.", "Its runs, timed or not, include those on the perfect crystal, and the semilocal search for the defect's structures."]}}